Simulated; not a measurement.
{"formula": "HfTi", "space_group": "Cmcm", "property": "magnetic ground state among collinear orders", "method": {"name": "r²SCAN", "program": "dft", "known_error": "On metals with no moment on V to Ni or in an f shell in our tests, it told rightly whether a magnet has a net moment or is an antiferromagnet in 4 of 7, gave moments to 7 of 18 that have no magnetic order, and made weak magnets' moments several times too large. Its competing phases and elements may have used any of our builds. Put on one zero, their energies agreed within 0.13 meV per atom in nine of ten, but about one magnetic run in fifty ended in another state."}, "notes": ["The moments are spins alone, and a site's is that within a sphere whose radius is about 0.4 of its atom's shortest bond.", "The values with spin–orbit coupling rest on a further run, with no atom moved and the spins started along c. All the others leave it out."], "caution": "Some of these results are doubtful; see the notes after them.", "structure": {"cell": {"a": 3.024, "b": 11.157, "c": 4.709}, "sites": [["Hf", "4c", 0, 0.1749, 0.25], ["Ti", "4c", 0, 0.4379, 0.25]], "relaxed_in": "r²SCAN", "starting_structure": "a calculated one from the Alexandria database"}, "values": {"magnetic_order": "ferromagnetic", "kind_of_order_is_decided_in_this_method": false, "net_moment_μB_per_formula_unit": 0.17, "magnetisation_T": 0.048, "site_moments_μB": {"Hf": -0.05, "Ti": 0.2}, "spin_polarisation_at_fermi_level_percent": -9, "with_spin_orbit": {"sizes_of_spin_moments_μB": {"Ti": 0.19}, "net_spin_moment_μB_per_formula_unit": 0.16}, "without_it_on_the_same_k_points": {"sizes_of_spin_moments_μB": {"Ti": 0.2}, "net_spin_moment_μB_per_formula_unit": 0.17}, "list_of_orders": [{"order": "parallel spins", "energy_meV_per_magnetic_atom": 0}, {"order": "no moments", "energy_meV_per_magnetic_atom": 2.6}]}, "ground_state": {"method": "r²SCAN", "program": "dft", "energy_above_hull_meV_per_atom": 33}, "notes_on_the_results": {"notes": ["By their coarse meshes of k-points, the list's energies can be several meV off.", "The polarisation is averaged over about 0.1 eV, and is negative since it favours the minority spin.", "Learned potentials relaxed some other structures of this formula and put them higher, and DFT didn't calculate them, so one may still be lower.", "The magnetic order is undecided, since the lowest states are too close to rank with confidence. The values are for one of them. DFT often gives a metal weak moments that the real one lacks, so this one's may not be real.", "This is the lowest state found from ten collinear starts. The list's distances and energies, per Ti, are from rougher runs with fewer k-points, on the structure relaxed from parallel spins. With the two compared states relaxed and with the full k-points, the best other state lies 2.1 meV per Ti higher."]}}